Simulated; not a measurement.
{"material": "amorphous SiO₂/largely crystalline HfO₂ with an oxide layer of 75% B and 25% Nb", "family": "dipole layers between amorphous silica and largely crystalline hafnia", "design": {"dopant": "Nb", "codopant": "B", "share": 75}, "added_cations_1e14_per_cm2": {"B": 5.44, "Nb": 1.81}, "method": "Learned potentials made this structure. NEP89 quenched the two films, and PET-MAD relaxed them, and then, with every mass set to 25 u, melted the middle of the stack at 5000 K, held it at 3200 K for 4.5 ps, cooled it to 1400 K in 9 ps and then to 100 K, and relaxed it. r²SCAN at 500 eV (PAW, Γ point, dipole correction) then relaxed it for up to 12 steps, towards 0.12 eV/Å. Atoms tagged 0 stayed where the potentials put them, and those tagged 2 moved as one body. The undoped stacks' and crystalline oxides' values were calculated beforehand in the DFT code, with the same PAW files. A threshold shift is the vacuum step of a blank, which is the same stack with a layer of HfO₂, less this stack's.", "check_against_measurements": "This method missed its check: for six elements, differences between mean shifts were 0.32 V off, where 0.25 was allowed and predicting no change gives 0.44. That supports a large change's direction, and not its size. The other quantities are unchecked. No measured shift was compared for B. No measured shift was compared for Nb.", "limits": "There is no silicon channel, gate metal or fixed charge, and the layer was put at the interface by hand. The potentials have no explicit long-range electrostatics. PET-MAD's energies favour large dipoles more than r²SCAN's do, so it probably exaggerates differences between layers. The slab's free faces can set its gap. The melt's height is fixed by an assumed volume for each oxide, which the added thickness mostly repeats.", "note": "This is one small glass. Its step scatters from glass to glass by 0.6 to 1.2 V, depending on the layer, so only the mean of many is a prediction. A state's shares are as the DFT code divides it among the atoms, and another division would give other shares.", "zero_of_the_shifts": "The blank only adds HfO₂ to HfO₂, which should shift nothing, yet its vacuum step lies 0.26 ± 0.05 V from that of the stack with no layer, for an unknown cause. So the zero of these shifts is unsure by about that much, and those from the blank were mostly more negative than the measured ones. This layer's mean shift is negative from the blank and positive from the stack with no layer, so the calculation doesn't show which way it moves a threshold.", "threshold_shift_of_all_cells_V": {"mean": -0.099, "standard_error": 0.079, "cells": 126, "mean_from_the_stack_with_no_layer": 0.168}, "left_out_of_the_mean_because": "the gap was under 0.2 eV", "r2SCAN": {"vacuum_step_hafnia_less_silica_eV": -3.947, "slab_gap_eV": 0.025, "highest_filled_state_shares": {"Si": 0.04, "O": 0.96, "Hf": 0.0, "B": 0.0, "Nb": 0.0}, "lowest_empty_state_shares": {"Si": 0.01, "O": 0.34, "Hf": 0.02, "B": 0.03, "Nb": 0.6}, "threshold_shift_V": 2.168, "largest_force_left_eV_per_angstrom": 0.442, "dopants": {"B": {"effective_coordination_number": 2.94, "oxygen_bond_angstrom": 1.366, "share_of_its_oxygens_on_Si": 0.47, "share_of_its_oxygens_on_Hf": 0.41}, "Nb": {"effective_coordination_number": 3.67, "oxygen_bond_angstrom": 1.862, "share_of_its_oxygens_on_Si": 0.5, "share_of_its_oxygens_on_Hf": 0.12}}, "Si_O_Si_bridges": 41, "oxygens_on_one_Si": 14, "O_O_bonds": 0}, "structure_from_the_learned_potentials": {"cell_angstrom": [10.5, 10.5, 29.0], "elements": "Si O O Si O O O O O O O O O O Si O O O O Si O Si O Si O O O Si O O Si O Si Si O O O O O Si O O Si Si Si Si Si O O O O O O Si Si O O O Si Si Si Si O O O O O O Si Si O O O O O Hf O O Hf Hf O O O Hf Hf O Hf O Hf O O Hf O O O O O O O O O O Hf Hf O Hf O Hf Hf Hf O O Hf O O O O O O O O Hf O O O O O O Hf O O Hf O Hf Hf O Hf O Hf Hf Hf O O O O B O O B O Nb O O O O O B O Nb O O B B O B O", "tags": "0110000011001011011111110101001001100110111010111110011011000011000001101222211212122212221112222212212111211111211122111211212112221111222121221111111111111111111111", "positions_angstrom": [[5.218, 5.362, 8.066], [1.576, 6.641, 11.677], [8.506, 3.645, 9.477], [4.324, 3.213, 6.177], [1.137, 1.319, 5.993], [6.629, 0.207, 6.195], [0.399, 10.289, 8.147], [4.559, 6.758, 7.507], [2.932, 4.704, 10.712], [1.644, 0.653, 14.327], [2.836, 3.386, 5.535], [2.194, 7.564, 6.723], [0.977, 8.571, 10.06], [7.838, 1.337, 8.312], [1.434, 5.108, 11.179], [8.623, 6.247, 9.914], [4.456, 1.588, 6.306], [8.934, 8.911, 9.718], [4.31, 6.592, 11.984], [8.678, 0.817, 12.129], [5.255, 5.494, 9.672], [4.269, 9.969, 9.473], [1.518, 9.142, 12.531], [5.534, 2.608, 11.938], [0.028, 6.51, 5.574], [7.381, 10.358, 12.212], [10.154, 7.907, 7.728], [0.816, 8.036, 11.574], [5.563, 3.87, 5.301], [4.366, 4.037, 7.6], [1.126, 0.179, 12.851], [4.326, 9.26, 6.354], [7.028, 4.199, 6.003], [9.394, 4.987, 9.216], [9.742, 7.732, 11.869], [3.38, 8.829, 8.719], [7.637, 2.713, 6.211], [5.258, 9.53, 10.686], [4.13, 1.828, 11.757], [1.472, 2.885, 6.271], [0.906, 5.548, 15.019], [7.146, 7.869, 11.368], [6.313, 9.171, 11.859], [0.607, 7.782, 6.405], [0.688, 4.217, 14.109], [0.201, 0.11, 6.526], [8.588, 7.65, 10.704], [5.259, 4.185, 11.906], [10.018, 0.165, 12.74], [8.479, 2.179, 13.012], [5.501, 8.826, 13.216], [1.792, 2.91, 7.863], [9.182, 0.542, 6.214], [4.428, 5.271, 11.047], [7.928, 2.154, 9.721], [9.522, 5.233, 7.624], [6.585, 2.24, 10.727], [1.84, 1.235, 11.854], [10.381, 8.952, 8.96], [7.81, 1.194, 6.711], [5.103, 0.162, 6.747], [3.623, 8.076, 7.293], [0.322, 4.892, 10.028], [8.967, 1.288, 10.622], [5.194, 0.178, 8.355], [0.514, 9.245, 5.69], [6.644, 5.122, 7.298], [0.252, 3.848, 5.798], [9.777, 5.136, 6.037], [1.538, 6.987, 15.482], [1.049, 4.315, 12.553], [8.309, 4.967, 5.315], [5.137, 2.108, 17.411], [5.422, 8.387, 21.874], [5.423, 5.668, 21.69], [1.925, 6.923, 23.272], [1.924, 5.669, 21.69], [1.956, 9.517, 18.052], [8.892, 5.941, 19.541], [5.42, 1.667, 23.263], [7.205, 9.786, 19.999], [3.67, 0.374, 23.628], [3.671, 9.755, 19.976], [7.171, 9.505, 22.16], [0.172, 4.26, 22.178], [1.919, 3.142, 21.881], [3.864, 8.546, 17.958], [7.169, 2.815, 23.698], [8.919, 1.668, 23.266], [8.922, 3.146, 21.885], [6.89, 8.7, 16.225], [3.675, 3.237, 18.271], [7.128, 1.791, 19.444], [7.171, 8.069, 23.694], [1.915, 0.419, 21.677], [8.926, 5.674, 21.696], [8.919, 0.42, 21.677], [1.924, 8.39, 21.874], [0.333, 7.085, 19.431], [0.17, 2.814, 23.699], [5.42, 0.417, 21.676], [3.49, 7.075, 19.432], [3.672, 4.257, 22.17], [1.944, 0.521, 19.507], [0.19, 4.53, 20.04], [5.433, 5.969, 19.574], [3.673, 8.071, 23.693], [1.918, 5.922, 19.708], [7.132, 3.392, 18.257], [0.168, 3.238, 18.441], [7.183, 7.041, 19.84], [5.477, 4.489, 18.212], [5.423, 6.921, 23.273], [3.438, 4.306, 16.504], [3.589, 4.514, 19.971], [5.409, 9.85, 18.098], [7.169, 0.373, 23.633], [3.675, 5.626, 23.645], [5.489, 7.284, 18.046], [8.915, 9.826, 17.989], [3.739, 1.755, 19.711], [3.673, 9.506, 22.156], [7.226, 4.537, 20.03], [1.879, 2.124, 18.052], [7.173, 5.626, 23.65], [1.696, 4.766, 17.978], [8.923, 8.392, 21.882], [0.057, 1.81, 19.788], [8.906, 0.577, 19.551], [5.422, 3.142, 21.878], [0.18, 5.627, 23.653], [1.919, 1.667, 23.265], [9.127, 1.981, 17.614], [5.386, 0.606, 19.605], [7.19, 8.468, 18.22], [8.842, 7.282, 17.979], [0.174, 9.508, 22.158], [0.167, 0.373, 23.633], [8.925, 6.924, 23.278], [0.003, 8.561, 18.034], [7.172, 4.26, 22.175], [0.151, 9.798, 19.94], [3.67, 2.815, 23.694], [0.177, 8.07, 23.692], [1.563, 3.01, 14.761], [2.601, 5.208, 16.949], [3.152, 0.453, 10.091], [9.251, 1.714, 15.226], [2.233, 1.827, 14.705], [9.618, 3.829, 14.258], [5.419, 1.855, 15.363], [5.867, 2.308, 13.561], [8.921, 4.452, 18.108], [2.578, 6.587, 16.758], [5.841, 0.122, 15.376], [7.307, 2.615, 16.243], [3.056, 1.193, 11.204], [5.179, 6.139, 14.635], [4.358, 7.347, 13.755], [0.503, 7.985, 16.171], [3.568, 1.808, 15.086], [9.095, 2.574, 14.134], [5.74, 9.25, 15.846], [4.46, 8.736, 15.922], [8.573, 2.048, 16.336], [2.509, 7.487, 14.322]]}, "structure_after_r2SCAN": {"cell_angstrom": [10.5, 10.5, 29.0], "elements": "Si O O Si O O O O O O O O O O Si O O O O Si O Si O Si O O O Si O O Si O Si Si O O O O O Si O O Si Si Si Si Si O O O O O O Si Si O O O Si Si Si Si O O O O O O Si Si O O O O O Hf O O Hf Hf O O O Hf Hf O Hf O Hf O O Hf O O O O O O O O O O Hf Hf O Hf O Hf Hf Hf O O Hf O O O O O O O O Hf O O O O O O Hf O O Hf O Hf Hf O Hf O Hf Hf Hf O O O O B O O B O Nb O O O O O B O Nb O O B B O B O", "tags": "0110000011001011011111110101001001100110111010111110011011000011000001101222211212122212221112222212212111211111211122111211212112221111222121221111111111111111111111", "positions_angstrom": [[5.218, 5.362, 8.066], [1.472, 6.52, 11.658], [8.476, 3.633, 9.492], [4.324, 3.213, 6.177], [1.137, 1.319, 5.993], [6.629, 0.207, 6.195], [0.399, 10.289, 8.147], [4.559, 6.758, 7.507], [3.009, 4.858, 10.353], [1.753, 0.427, 14.274], [2.836, 3.386, 5.535], [2.194, 7.564, 6.723], [0.956, 8.504, 10.055], [7.838, 1.337, 8.312], [1.535, 5.042, 10.996], [8.653, 6.219, 9.884], [4.456, 1.588, 6.306], [8.929, 8.919, 9.714], [4.291, 6.598, 11.875], [8.606, 0.709, 12.146], [5.425, 5.518, 9.652], [4.239, 9.983, 9.451], [1.452, 9.019, 12.524], [5.374, 2.59, 11.717], [0.028, 6.51, 5.574], [7.358, 10.208, 12.172], [10.154, 7.907, 7.728], [0.753, 7.933, 11.547], [5.563, 3.87, 5.301], [4.366, 4.037, 7.6], [1.094, 0.056, 12.819], [4.326, 9.26, 6.354], [7.028, 4.199, 6.003], [9.391, 4.944, 9.193], [9.672, 7.703, 11.855], [3.38, 8.829, 8.719], [7.637, 2.713, 6.211], [5.168, 9.564, 10.725], [3.902, 1.993, 11.525], [1.472, 2.885, 6.271], [0.969, 5.248, 14.796], [7.074, 7.793, 11.225], [6.26, 9.061, 11.803], [0.607, 7.782, 6.405], [0.922, 3.96, 13.805], [0.201, 0.11, 6.526], [8.561, 7.622, 10.647], [5.197, 4.173, 11.839], [9.986, 0.152, 12.785], [8.231, 1.928, 13.182], [5.525, 8.662, 13.184], [1.792, 2.91, 7.863], [9.182, 0.542, 6.214], [4.469, 5.303, 10.928], [7.896, 2.146, 9.703], [9.522, 5.233, 7.624], [6.479, 2.204, 10.596], [1.729, 1.122, 11.802], [10.381, 8.952, 8.96], [7.81, 1.194, 6.711], [5.103, 0.162, 6.747], [3.623, 8.076, 7.293], [0.308, 4.788, 9.999], [8.888, 1.31, 10.691], [5.194, 0.178, 8.355], [0.514, 9.245, 5.69], [6.644, 5.122, 7.298], [0.252, 3.848, 5.798], [9.777, 5.136, 6.037], [1.476, 6.717, 15.26], [1.547, 4.082, 12.342], [8.309, 4.967, 5.315], [5.298, 1.57, 17.544], [5.322, 7.893, 21.564], [5.323, 5.174, 21.38], [1.825, 6.429, 22.962], [1.824, 5.175, 21.38], [1.852, 9.103, 17.767], [8.801, 5.474, 19.226], [5.32, 1.173, 22.953], [7.121, 9.283, 19.694], [3.57, -0.12, 23.318], [3.582, 9.276, 19.669], [7.071, 9.011, 21.85], [0.072, 3.766, 21.868], [1.819, 2.648, 21.571], [3.755, 8.097, 17.69], [7.068, 2.321, 23.388], [8.819, 1.174, 22.956], [8.822, 2.652, 21.575], [6.833, 8.343, 15.952], [3.681, 2.732, 17.957], [7.107, 1.326, 19.399], [7.071, 7.575, 23.384], [1.815, -0.075, 21.367], [8.826, 5.18, 21.386], [8.818, -0.074, 21.367], [1.824, 7.896, 21.564], [0.207, 6.628, 19.209], [0.07, 2.32, 23.389], [5.32, -0.077, 21.366], [3.404, 6.599, 19.192], [3.572, 3.763, 21.86], [1.851, 0.095, 19.201], [0.114, 4.03, 19.753], [5.311, 5.506, 19.246], [3.573, 7.577, 23.383], [1.8, 5.467, 19.395], [7.039, 2.853, 18.104], [0.078, 2.792, 18.128], [7.07, 6.537, 19.517], [5.438, 4.035, 17.911], [5.323, 6.427, 22.963], [3.331, 4.046, 16.422], [3.459, 4.018, 19.619], [5.329, 9.361, 17.84], [7.068, -0.121, 23.323], [3.575, 5.132, 23.335], [5.372, 6.824, 17.73], [8.834, 9.374, 17.698], [3.586, 1.274, 19.462], [3.573, 9.012, 21.846], [7.127, 4.055, 19.77], [1.813, 1.748, 17.746], [7.073, 5.132, 23.34], [1.364, 4.471, 17.61], [8.823, 7.898, 21.572], [0.004, 1.32, 19.462], [8.818, 0.102, 19.271], [5.322, 2.648, 21.569], [0.08, 5.133, 23.343], [1.818, 1.173, 22.955], [8.912, 1.524, 17.447], [5.308, 0.18, 19.274], [7.09, 8.002, 17.915], [8.758, 6.82, 17.697], [0.074, 9.014, 21.848], [0.067, -0.121, 23.324], [8.825, 6.43, 22.968], [-0.103, 8.115, 17.775], [7.072, 3.766, 21.865], [0.047, 9.309, 19.67], [3.57, 2.321, 23.384], [0.077, 7.576, 23.382], [1.697, 2.782, 14.595], [2.405, 4.901, 16.752], [3.056, 0.42, 10.004], [9.482, 1.876, 15.211], [2.327, 1.586, 14.685], [9.846, 3.606, 13.643], [5.482, 1.597, 15.072], [5.662, 2.067, 13.293], [8.816, 3.981, 17.842], [2.449, 6.316, 16.611], [5.835, -0.168, 15.22], [7.248, 2.289, 15.958], [2.898, 1.195, 11.074], [5.09, 5.883, 14.499], [4.345, 7.189, 13.698], [0.342, 7.633, 15.894], [3.594, 1.559, 15.276], [9.173, 2.484, 13.974], [5.709, 8.97, 15.6], [4.425, 8.43, 15.66], [8.534, 1.814, 16.143], [2.47, 7.297, 14.187]]}, "run_times": ["melt and quench of 2 cells with the learned potential PET-MAD, 64 runs (166 atoms): 2,622 to 7,358 s each on 4 vCPUs (AMD EPYC, Intel Xeon).", "r²SCAN relaxation, 128 runs (166 atoms): 108 to 1,376 s each on 16 vCPUs (AMD EPYC, Intel Xeon).", "HSE06 single point, 4 runs (166 atoms): 600 to 848 s each on 16 vCPUs (AMD EPYC, Intel Xeon)."]}